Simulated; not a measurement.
{"formula": "MgZnGa3", "space_group": "P2_1/m", "property": "Bader charges", "method": {"name": "r²SCAN, with Bader's analysis of the density", "program": "our DFT code", "known_error": "In our tests on over 100 crystals, our DFT code's and VASP's mean charges of an element differed by 0.01 e in the median, and by about 0.3 e at most, in perchlorates, where our DFT code's match a calculation with all the electrons."}, "notes": ["Sites are numbered by element in the order of the structure's list, and are given only where an element's atoms differ by 0.05 e or more.", "A Bader charge is not an oxidation state: in a salt it's usually smaller, and in an alloy it also counts how the atoms share the space.", "Our own script averages the atoms' charges, and gives any maximum of the density on a bond between two like atoms of a non-metal or metalloid to those atoms.", "Electrons between the atoms, as in an electride, count as an atom's unless the density has a maximum there."], "caution": "The crystal's structure or ground state is in some doubt; see the notes after the results.", "structure": {"cell": {"a": 5.898, "b": 5.428, "c": 5.599, "beta": 83.68}, "sites": [["Mg", "2e", 0.1127, 0.25, 0.1128], ["Zn", "2e", 0.9539, 0.25, 0.6279], ["Ga", "2e", 0.6186, 0.25, 0.9471], ["Ga", "4f", 0.3235, 0.5011, 0.6499]], "relaxed_in": "r²SCAN", "starting_structure": "a calculated one from the Alexandria database"}, "values": {"mean_charges_e": {"Mg": 1.54, "Zn": -0.53, "Ga": -0.33}, "charges_of_unlike_sites_e": {"Ga1": -0.47, "Ga2": -0.27}, "mean_basin_volumes_Å3": {"Mg": 7.4, "Zn": 20.3, "Ga": 20.5}}, "ground_state": {"method": "r²SCAN", "program": "our DFT code", "energy_above_hull_meV_per_atom": 87, "magnetic_order": "none"}, "notes_on_the_results": {"notes": ["The remaining notes are on the crystal's structure and ground state.", "The crystal's relaxation moved far from the starting structure."]}, "run_times": {"this_property": ["Our DFT code, r²SCAN single point with Bader charges (10 atoms, 504 k-points): 15 s on 16 vCPUs (AMD EPYC)."]}}